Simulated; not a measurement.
{"formula": "LiGdNiPb", "space_group": "F-43m", "property": "magnetic ground state among collinear orders", "method": {"name": "r²SCAN", "program": "dft", "known_error": "On compounds whose moments are Gd's in our tests, it told rightly whether a magnet has a net moment or is an antiferromagnet in 74 of 88, and gave a net moment to 14 of the 68 antiferromagnets. Its competing phases and elements may have used any of our builds. Put on one zero, their energies agreed within 0.13 meV per atom in nine of ten, but about one magnetic run in fifty ended in another state."}, "notes": ["The moments are spins alone, and a site's is that within a sphere whose radius is about 0.4 of its atom's shortest bond.", "The values with spin–orbit coupling rest on a further run, with no atom moved and the spins started along c. All the others leave it out.", "Without spin–orbit coupling, the gap in r²SCAN of a compound of Pb, Bi or Po can be far wider than the real one, as it is in PbTe and Bi₂Te₃."], "caution": "Some of these results are doubtful; see the notes after them.", "values": {"magnetic_order": "antiferromagnetic", "kind_of_order_is_decided_in_this_method": true, "net_moment_μB_per_formula_unit": 0.0, "site_moments_μB": {"Gd": [7.11, -7.11], "Ni": [0.07, -0.07]}, "with_spin_orbit": {"sizes_of_spin_moments_μB": {"Gd": 7.08}}, "without_it_on_the_same_k_points": {"sizes_of_spin_moments_μB": {"Gd": 7.11}}, "list_of_orders": [{"order": "the ground state's order (spins opposed in half of the Gd–Gd pairs at 4.70 Å and all at 6.64 Å)", "energy_meV_per_magnetic_atom": -12.2}, {"order": "spins opposed in 2/3 of the Gd–Gd pairs at 4.70 Å and 1/3 at 6.64 Å", "energy_meV_per_magnetic_atom": -8.6}, {"order": "spins opposed in 2/3 of the Gd–Gd pairs at 4.70 Å and none at 6.64 Å", "energy_meV_per_magnetic_atom": -5.0}, {"order": "parallel spins", "energy_meV_per_magnetic_atom": 0}]}, "structure": {"cell": {"a": 6.645}, "sites": [["Li", "4a", 0, 0, 0], ["Gd", "4c", 0.25, 0.25, 0.25], ["Ni", "4b", 0.5, 0.5, 0.5], ["Pb", "4d", 0.75, 0.75, 0.75]], "relaxed_in": "r²SCAN", "starting_structure": "a calculated one from the Alexandria database"}, "ground_state": {"method": "r²SCAN", "program": "dft", "energy_above_hull_meV_per_atom": 73}, "notes_on_the_results": {"notes": ["By their coarse meshes of k-points, the list's energies can be several meV off.", "Spins are opposed in half of the Gd–Gd pairs at 4.70 Å and in all at 6.64 Å. The spins form alternating (111) layers, 3.8 Å apart.", "This is the lowest state found from four collinear starts. The list's distances and energies, per Gd, are from rougher runs with fewer k-points, on the structure relaxed from parallel spins. With the full k-points, and relaxed only where that promised a gain, this state lies 12.3 meV per Gd below parallel spins. Relaxing this order promised next to no gain, so its structure is the one to which the parallel start relaxed."]}}